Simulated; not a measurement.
{"formula": "Fr2OsF6", "space_group": "P-3m1", "property": "refractive index and optical absorption", "method": {"name": "r²SCAN by independent particles, moved to HSE06's gap, without excitons, local fields, phonons or spin–orbit coupling", "program": "dft", "known_error": "We have no test on magnets, and in our tests on 54 other crystals with direct gaps over 1.2 eV, it missed the refractive index measured below the gap by 3% on average."}, "notes": ["Spin–orbit coupling, which is left out, may change the gap and this spectrum.", "The onsets share the error of HSE06's gap. In our one test on a magnet of a 4d or 5d metal HSE06's gap was about 2 eV wider than the measured one, and in 44 magnetic insulators of 3d metals it missed by 0.7 eV on average.", "The remaining notes are on the crystal's structure and ground state.", "Nearly all the compounds of Fr from which the hull is built are copies of like elements' compounds, so a missing competing phase is likelier than usual.", "The magnetic orders were compared without spin–orbit coupling, which is strong on Os, and can change which is lowest.", "r²SCAN can choose the wrong magnetic order, or give one to a crystal that really has none."], "caution": "Some of these results are doubtful; see the notes after them.", "structure": {"cell": {"a": 6.391, "c": 5.079}, "sites": [["Fr", "2d", "1/3", "2/3", 0.2949], ["Os", "1a", 0, 0, 0], ["F", "6i", 0.1473, 0.8527, 0.7875]], "relaxed_in": "r²SCAN", "starting_structure": "a guess, made by putting other elements into another crystal's structure, with its cell estimated from like compounds, by learned potentials and a fit to DFT's volumes"}, "values": {"refractive_index_at_long_wavelengths": 1.6, "electronic_permittivity": 2.57, "refractive_index_at_589_nm": 1.62, "refractive_index_at_589_nm_by_polarisation": {"across c": 1.63, "along c": 1.61}, "birefringence_at_long_wavelengths": 0.023, "birefringence_at_589_nm": 0.024, "abbe_number": null, "onset_of_direct_absorption_at_1_per_μm_eV": 3.86, "onset_above_band_gap_eV": 1.53, "onset_of_direct_absorption_at_10_per_μm_eV": 6.91, "direct_absorption_at_589_nm_per_μm": 0, "efficiency_of_an_ideal_solar_cell_0.5_μm_thick_by_direct_absorption_percent": 1.1}, "ground_state": {"method": "r²SCAN", "program": "dft", "energy_above_hull_meV_per_atom": 0, "magnetic_order": "antiferromagnetic", "kind_of_order_is_decided_in_this_method": false}, "notes_on_the_results": {"notes": ["Every transition is moved up by 1.57 eV, which makes the least direct gap 2.33 eV, as in HSE06. That is also its band gap.", "The transition across r²SCAN's least direct gap is forbidden or nearly so: its Kane energy 2|p|²/m is under 0.01 eV. No transition at that point up to 3.0 eV higher has a mean Kane energy of 1 eV.", "Direct absorption that is under 1 per μm, but can still matter in a thick piece, begins at the least direct gap of 2.33 eV.", "Some polarisation reaches 1 per μm at 3.79 eV, but from 3.91 to 6.62 eV none does, and only at 6.67 eV do they all. By axis, it is first reached at 3.80 eV across c and 3.86 eV along c. In between, the strongest absorption falls back to 0.00 per μm, at 4.05 eV.", "Up to 9 eV, the mean ε₂, smoothed by 0.1 eV, has peaks of 1.9 at 7.0 eV, 1.6 at 7.5 eV and 0.40 at 8.1 eV.", "The mean index rises by 0.0070 from 656 to 486 nm, for an Abbe number of 88.7, which doesn't count, since the crystal absorbs at or near those wavelengths.", "Sunlight (AM1.5G) offers 8.4 mA/cm² above the band gap of 2.33 eV, of which a film 500 nm thick on a mirror, with no reflection at its front, absorbs 0.6. With only the radiative loss of a perfect absorber with that gap, a film's efficiency would be 1.1%. That is as uncertain as the absorption near the edge.", "The shift exceeds the gap that it corrects, so the strength of the absorption near the edge is uncertain. Where that absorption is strong, the index is uncertain too, even at long wavelengths. In a magnet one shift for all transitions is crude, and those within an ion's own shell, which colour many such crystals, are missing. Its magnetic order, with its orbitals, has less symmetry than the given structure, and so adds to any difference between polarisations. Domains, or warmth, would average that part out. If p, d or f levels of Os form a band edge, spin–orbit coupling mixes them, which can brighten a weak or forbidden transition, though not one that parity forbids, and can shrink the spread between polarisations.", "A weaker band lies below the main absorption, and the onset at 1 per μm may be either's.", "The remaining notes are on the crystal's structure and ground state.", "The magnetic order is undecided, since the lowest states are too close to rank with confidence.", "In its magnetic order, a distortion strains the crystal by up to 1.6% and shifts atoms by up to 0.10 Å, which is averaged out in the structure that is given.", "Without a U, the gap in r²SCAN of a compound with moments on an open d shell can be several times too narrow.", "By the formula's charges, its Os has four 5d electrons, and in an octahedron spin–orbit coupling usually leaves such an ion with no moment (J = 0). So the real crystal may well have no moments on Os, and no order of them. In our tests K₂OsBr₆ and Ba₂YIrO₆ kept their moments even with the coupling, though both are really non-magnetic (Warzanowski et al., doi:10.1103/PhysRevB.108.125120, 2023; and Hammerath et al., arXiv:1707.06027, 2017)."]}, "run_times": {"this_property": ["HSE06 single point with band energies (18 atoms, 18 k-points, bands at 5 k-points, spin-polarised): 56 s on 32 vCPUs (Intel Xeon).", "r²SCAN single point with independent-particle optics, 2 runs (18 atoms, 192 k-points, spin-polarised): 30 s (1 k-point for the optics, 36 empty bands) and 38 min (80 empty bands, k·p interpolation between the k-points) on 16 vCPUs.", "Together these used 11 vCPU-hours."]}}